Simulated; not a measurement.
{"formula": "Ca2TiVO6", "space_group": "P2_1/c", "property": "relaxed structure and formation energy", "method": {"name": "r²SCAN+U (U = 1.4 eV on Ti and 1 eV on V)", "program": "dft", "known_error": "On oxides and halides with a U in our tests, it missed measured formation enthalpies by 0.03 eV per atom and volumes by 1% on average. Its competing phases and elements may have used any of our builds. Put on one zero, their energies agreed within 0.13 meV per atom in nine of ten, but about one magnetic run in fifty ended in another state."}, "notes": ["The hull is built from a list of measured and predicted phases of these elements, in the same method. Most of those were relaxed by a learned potential and then loosely by DFT, which in a few left the potential's cell as it was.", "The energies of the metals with a U, and of O₂, F₂ and Cl₂, each have a shift that is fitted to measured formation enthalpies.", "A label such as O1 counts that element's sites, in the structure's order.", "The formation energy is relative to fcc Ca, Ti's fitted energy, V's fitted energy and O₂'s fitted energy.", "Our list of phases has no other structure of this formula, so none was compared.", "In our tests on six oxides and oxyhalides of Ti or V with one d electron, the gap in r²SCAN with a U was 0.1 to 0.7 eV too narrow in three, but about 0.8 too wide in the three whose measured gaps are only 0.1 to 0.2 eV.", "r²SCAN+U can choose the wrong magnetic order, or give one to a crystal that really has none.", "A U can give moments to a compound with one d electron that really has none, as it does the metal SrVO₃, and VO₂, whose ions really pair."], "caution": "Some of these results are doubtful; see the notes after them.", "values": {"formation_energy_eV_per_atom": -3.194, "energy_above_hull_meV_per_atom": 7, "band_gap_eV": 0.62, "gap_is_direct": false, "least_direct_gap_eV": 0.78, "density_g_per_cm3": 4.16, "volume_Å3_per_atom": 10.97, "magnetic_order": "ferromagnetic", "kind_of_order_is_decided_in_this_method": true, "net_moment_μB_per_formula_unit": 1.0, "dimensions_of_bonding": 3, "is_polar": false, "nearest_neighbours_Å": {"V–O": 1.88, "Ti–O": 1.93, "Ca–O": 2.34}, "neighbours": {"Ca": "10 O (8 at 2.34 to 2.64 and 2 at 3.03 Å) [2 more O at 3.22 to 3.25 Å]", "Ti": "6 O (2 at 1.93, 2 at 1.94 and 2 at 2.00 Å) [TiO₆ octahedron]", "V": "6 O (2 at 1.88, 2 at 1.95 and 2 at 1.96 Å) [VO₆ octahedron]", "O1": "1 Ti at 1.93 Å, 1 V at 1.95 Å (Ti–O–V 155°) and 3 Ca (1 at 2.35, 1 at 2.60 and 1 at 2.64 Å)", "O2": "1 V at 1.88 Å, 1 Ti at 2.00 Å (V–O–Ti 155°) and 3 Ca (1 at 2.38, 1 at 2.60 and 1 at 2.64 Å)", "O3": "1 Ti at 1.94 Å, 1 V at 1.96 Å (Ti–O–V 157°) and 4 Ca (1 at 2.34, 1 at 2.42 and 2 at 3.03 Å)"}, "shortest_distances_of_other_pairs_Å": {"Ca–Ti": 3.13, "Ca–V": 3.14, "Ca–Ca": 3.74, "Ti–V": 3.79}, "lowest_mixture_of_other_formulas": [{"formula": "CaTiO3", "space_group": "Pnma", "share_of_atoms": 0.5, "formation_energy_eV_per_atom": -3.455, "structure_is_from": "the Materials Project"}, {"formula": "CaVO3", "space_group": "P2_1/c", "share_of_atoms": 0.5, "formation_energy_eV_per_atom": -2.946, "structure_is_from": "the Materials Project"}], "energy_above_that_mixture_meV_per_atom": 7}, "structure": {"cell": {"a": 5.338, "b": 5.386, "c": 9.305, "beta": 124.91}, "sites": [["Ca", "4e", 0.2422, 0.0391, 0.749], ["Ti", "2a", 0, 0, 0], ["V", "2d", 0.5, 0, 0.5], ["O", "4e", 0.1687, 0.2113, 0.461], ["O", "4e", 0.2622, 0.7181, 0.4633], ["O", "4e", 0.3209, 0.0178, 0.2488]], "relaxed_in": "r²SCAN+U (U = 1.4 eV on Ti and 1 eV on V)", "before_relaxation": {"source": "a calculated one from the Alexandria database", "space_group": "P2_1/c", "cell": {"a": 5.394, "b": 5.457, "c": 9.405, "beta": 124.91}, "sites": [["Ca", "4e", 0.2417, 0.041, 0.7493], ["Ti", "2a", 0, 0, 0], ["V", "2d", 0.5, 0, 0.5], ["O", "4e", 0.1653, 0.2119, 0.4591], ["O", "4e", 0.2604, 0.7166, 0.4619], ["O", "4e", 0.323, 0.0197, 0.248]]}}, "notes_on_the_results": {"notes": ["A learned potential took the relaxation's first steps, and DFT finished it. Its relaxation looked for no distortion of lower symmetry, except any that an order of spins or orbitals brings. A separate calculation of its harmonic phonons, in the same method, gave an imaginary mode. That may mean that the crystal would distort at 0 K, but in a metal or a magnet it can also be only an error of that calculation. These values are for the structure as given.", "Through its 10 O, Ca shares faces with 2 Ca, 2 Ti and 2 V, edges with 4 Ca, 2 Ti and 2 V, and corners with 8 Ca. Through its 6 O, Ti shares faces with 4 Ca, edges with 4 Ca, and corners with 6 V. Through its 6 O, V shares faces with 4 Ca, edges with 4 Ca, and corners with 6 Ti.", "The relaxed crystal is itself among the listed phases, one from Alexandria.", "Occupations of the d shells' natural orbitals, out of 1 for each spin, with U = 1.4 eV on Ti and 1 eV on V: Ti, majority 0.30, 0.28, 0.21, 0.20, 0.17 and minority 0.30, 0.28, 0.18, 0.17 × 2; V, majority 0.96, 0.36, 0.30, 0.25, 0.22 and minority 0.31, 0.29, 0.19, 0.18, 0.13.", "The electrons with a U may settle in several states, and this is the lowest that a search found in this cell.", "The band gap is indirect, from the zone-boundary point k = (0.5, 0, 0) to Γ. Both edges of the gap belong to the majority spin. The least direct gap within one spin lies at a point near k = (0.01, 0, 0.43). Here k is in the reciprocal axes of the conventional cell."]}, "run_times": {"relaxation_and_ground_state": ["The learned potential PET-OMat, first guess at the structure, which DFT may not use (20 atoms): 8 s on 4 vCPUs (AMD EPYC).", "r²SCAN+U single point, 5 runs (20 atoms): from 16 s (24 k-points, spin-polarised, light settings) to 22 s (36 k-points, spin-polarised) on 4 vCPUs (AMD EPYC), summing to 88 s.", "r²SCAN+U single point, 16 runs (spin-polarised): from 11 s (20 atoms, 100 k-points, light settings) to 1.7 min (40 atoms, 48 k-points, light settings) on 16 vCPUs, summing to 8.9 min.", "r²SCAN+U search for the lowest filling of the orbitals, 2 runs (20 atoms, 12 k-points, spin-polarised, light settings): 14 to 59 s each on 4 vCPUs (AMD EPYC).", "r²SCAN+U relaxation (20 atoms, 90 k-points, spin-polarised, 7 steps): 31 s on 16 vCPUs (AMD EPYC).", "r²SCAN+U single point with band energies, 3 runs (20 atoms, 192 k-points, spin-polarised): from 19 s (bands at 10 k-points) to 52 s (bands at 180 k-points) on 16 vCPUs (AMD EPYC), summing to 1.8 min.", "Together these used 3.2 vCPU-hours."]}}